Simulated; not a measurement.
{"formula": "Hf3Al3C5", "space_group": "P6_3/mmc", "property": "vacancy", "of": {"defect": "Al vacancy", "site": ["Al", "4f", "1/3", "2/3", 0.1765], "charge": 0}, "method": {"name": "r²SCAN supercell, relaxed in a fixed cell", "program": "dft", "known_error": "In 25 pure metals the vacancy's energy was 0.3 eV from the measured one on average and up to 1.1 eV off; no alloy or metallic compound was checked, and of magnetic compounds only two oxides, whose O vacancies were 0.3 and 0.9 eV too high."}, "notes": ["It is in a supercell of 154 atoms that repeats every 8.8 Å.", "Its cell was run without spin, so no moment was looked for.", "In the compound the chemical potential of Al is at most its element's, and wherever it is lower, the vacancy costs less by as much.", "An element's sites are numbered in the order in which the structure lists them.", "The values leave out spin–orbit coupling."], "values": {"formation_energy_with_its_atom_put_in_its_element_eV": 2.48, "the_same_with_no_atom_moved_eV": 5.07, "element_as": "fcc Al (space group Fm-3m)", "change_of_net_moment_muB": null}, "structure": {"cell": {"a": 3.318, "c": 27.395}, "sites": [["Hf", "2a", 0, 0, 0], ["Hf", "4f", "1/3", "2/3", 0.5944], ["Al", "2b", 0, 0, 0.25], ["Al", "4f", "1/3", "2/3", 0.1765], ["C", "2c", "1/3", "2/3", 0.25], ["C", "4e", 0, 0, 0.1509], ["C", "4f", "1/3", "2/3", 0.0497]], "relaxed_in": "r²SCAN", "starting_structure": "a calculated one from the Materials Project"}, "ground_state": {"method": "r²SCAN", "program": "dft", "energy_above_hull_meV_per_atom": 0, "magnetic_order": "none"}, "notes_on_the_results": {"notes": ["Of the sites that DFT relaxed, the cheapest is Al2.", "Relaxing moves the nearest atoms: 4 C by 0.12 Å outwards on average. The distances that shorten by 0.4 Å or more, to under 3.6 Å, are 3 Al–C from 2.71 to 2.28 Å.", "A learned potential (PET-OMat) gave DFT its first guess, and found no other low minimum by pushing the atoms around this vacancy. From the undistorted crystal, DFT reached the same energy. A further site was relaxed only with that potential, which puts Al1 higher, though it can misrank them."]}, "run_times": {"this_property": ["Choice of a supercell: 1 s on 16 vCPUs (Intel Xeon).", "The learned potential PET-OMat, relaxations of a supercell with a vacancy (153 atoms, 2 defect positions): 2.3 min on 16 vCPUs (Intel Xeon).", "r²SCAN relaxation in a fixed cell, 3 runs (9 k-points): from 8.8 min (153 atoms, 7 steps) to 49 min (153 atoms, 14 steps) on 16 vCPUs, summing to 74 min.", "r²SCAN single point, 3 runs: from 9 s (22 atoms, 63 k-points) to 3.9 min (153 atoms, 9 k-points) on 16 vCPUs (AMD EPYC), summing to 5.5 min.", "r²SCAN single point, 2 runs (147 k-points): 7.1 min (154 atoms) and 17 min (153 atoms) on 32 vCPUs (AMD EPYC).", "Together these used 35 vCPU-hours.", "Its runs, timed or not, include those on the perfect crystal, but not any shared ones behind its element's energy."]}}